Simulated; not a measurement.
{"formula": "Ca2Ir2Zn3Ga", "space_group": "Cm", "property": "orbital make-up of the electronic states", "method": {"name": "r²SCAN, with Löwdin's projections of the states", "program": "our DFT code", "known_error": "In our tests on 61 crystals, our DFT code and VASP agreed within 0.05 eV on a centre and 1 point on a share nine times in ten, but another choice of orbitals often changes a share by 10 to 60% of itself, and typically moves a centre by 0.1 eV, or by 0.3 for an early metal's d and 0.7 for a metal's p."}, "notes": ["Our DFT code projects the states on free atoms' orbitals, made orthogonal by Löwdin's method, and our own script averages over energy, so counts and shares are approximate.", "A shell's centre is the mean energy of the middle 80% of its filled states, over all its element's atoms, and its marks are the means around their 10% and 90% points. Its count includes its share of the bonds, so a formally empty shell has one too.", "In our tests against measurement (in arXiv:1505.05245 and arXiv:2007.11150), r²SCAN put the d states of Zn and Cd 1.6 to 3.2 eV too high.", "Energies are from the Fermi level, and states are counted down to −12 eV, or −17 for Zn 3d, Ga 4s and Ga 4p. A shell may have gaps between its marks, so its centre is a mean and needn't be a level. Weight in a distant band can pull a mark far out, and the centre too.", "Densities of states are of both spins, and are converged to about 5%, except beside narrow peaks and in dips. Those at the Fermi level are averaged over about 0.1 eV, so beside a steep edge they take in its tail.", "The rest of the states lies in shells that aren't named, such as most elements' outer s, or in no orbital, as between the atoms. Most metals' empty p shells aren't projected on, so their neighbours' counts and shares take in part of that weight.", "The empty d shell of Ca is projected on for the shares, and not for the counts.", "The d shell of Ca is wide enough to take in part of the neighbours' states, so its weight at the Fermi level can be too high.", "These states are calculated without spin–orbit coupling, which would split Ir 5d."], "structure": {"cell": {"a": 10.435, "b": 4.155, "c": 7.012, "beta": 91.19}, "sites": [["Ca", "2a", 0, 0, 0], ["Ca", "2a", 0.1293, 0, 0.5036], ["Ir", "2a", 0.2798, 0, 0.9858], ["Ir", "2a", 0.8458, 0, 0.5168], ["Zn", "2a", 0.3964, 0, 0.3122], ["Zn", "2a", 0.4258, 0, 0.6913], ["Zn", "2a", 0.7309, 0, 0.1954], ["Ga", "2a", 0.7102, 0, 0.8105]], "relaxed_in": "r²SCAN", "starting_structure": "a calculated one from the Open Quantum Materials Database"}, "values": {"filled_shells": {"Ir 5d": {"electrons_per_atom": 8.6, "centre_eV": -2.38, "lower_mark_eV": -4.5, "upper_mark_eV": -1.1}, "Zn 3d": {"electrons_per_atom": 10.0, "centre_eV": -7.24, "lower_mark_eV": -7.6, "upper_mark_eV": -6.9}, "Ga 4s": {"electrons_per_atom": 1.5, "centre_eV": -6.6, "lower_mark_eV": -8.7, "upper_mark_eV": -1.9}, "Ga 4p": {"electrons_per_atom": 2.6, "centre_eV": -3.13, "lower_mark_eV": -6.0, "upper_mark_eV": -0.5}}, "states_at_the_fermi_level_per_eV_per_atom": 0.36, "mean_states_per_eV_per_atom_in_ranges_from_the_fermi_level": {"−1.5 to 0 eV": 0.48, "−0.3 to 0 eV": 0.38, "0 to 0.3 eV": 0.43, "0 to 1.5 eV": 0.47}, "shares_at_the_fermi_level_percent": {"Ir 5d": 27, "Ca 3d": 18, "Ga 4p": 15, "Ga 4s": 2, "Zn 3d": 1, "the rest": 36}, "states_at_the_fermi_level_per_eV_per_atom_of_its_element": {"Ca 3d": 0.26, "Ir 5d": 0.39, "Zn 3d": 0.01, "Ga 4s": 0.062, "Ga 4p": 0.43}}, "ground_state": {"method": "r²SCAN", "program": "our DFT code", "energy_above_hull_meV_per_atom": 52, "magnetic_order": "none"}, "notes_on_the_results": {"notes": ["Within 1.5 eV of the Fermi level the density of states, per eV and atom and averaged over about 0.1 eV, is highest (0.78) at the lower end of that range. Within 1.5 eV of the Fermi level it is lowest (0.35) at −0.05 eV."]}, "run_times": {"this_property": ["Our DFT code, r²SCAN single point with density of states, 2 runs (8 atoms, 405 k-points, 2,890-point k-mesh for the density of states): 1.9 to 2.6 min each on 16 vCPUs (Intel Xeon).", "Of these, the runs added for the analysis of the shells (methods run: r²SCAN) used 42 vCPU-minutes.", "Of these, the runs added for the analysis of the Fermi level (methods run: r²SCAN) used 30 vCPU-minutes.", "A calculation may also rest on runs that weren't added for it."]}}